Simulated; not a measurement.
{"step": "Al(CH3)2Cl* → Al(CH3)Cl* + CH3*", "covered_by": "CH2CHCH2*, 3 in the cell, or 3.3 a nm²", "face": "CoAl(110)", "about": "Part of a network of reactions for the thermal atomic layer deposition of CoAl on itself. The slab was cut from the crystal at rev-vdW-DF2's lattice (a = 2.839 Å), and is 6.2 Å thick, with its lowest 50% of atoms held and Al and Co outermost. It's the face that NiAl and RhAl have lowest in rev-vdW-DF2, and its surface energy is 5% above that of CoAl's own lowest, (210), at the middle of the film's range of chemical potentials. In rev-vdW-DF2's tests of this slab with Cl, CO and an adatom, a finer k-mesh than the energies' moved an energy of adsorption by up to 0.02 eV (0.8%), a wider cell (where the site was the same) by 0.006 eV (0.3%), and more held layers by 0.04 eV (1.9%), where the percentages are of those energies' mean size. The clean slab has no moment in rev-vdW-DF2, but r²SCAN+rVV10 has a magnetic state that is 41 meV an atom lower, which isn't used.", "method": "Plane-wave PAW DFT in our DFT code. rev-vdW-DF2 made the structures and vibrations, from starts that learned potentials proposed, and r²SCAN+rVV10, optB88-vdW and RPBE are single points on those structures. optB88-vdW is close kin to rev-vdW-DF2, so their agreement shows little. RPBE has no dispersion, so it binds large fragments too weakly, to the slab and to each other. A star marks what is adsorbed. Energies are electronic, with no zero-point energy unless they say so. PET-MAD ran with D3 dispersion. The slab is Al32Co32, with its lowest 32 atoms held, in a cell of 0.91 nm² by 25 Å, with a dipole correction. Its k-mesh is 2×2 shifted for structures and 3×3 shifted for energies, which are extrapolated from a Gaussian smearing of 0.2 eV. Each energy had a search for lower electronic states. rev-vdW-DF2's also tested for a magnet, and the other methods have spin only where it found one. In a bond or a structure the slab's atoms are marked (s) and the layer's (l), and z is from the slab's highest atom under the layer alone. Atoms count as bonded within 1.22 times the sum of their covalent radii plus 0.1 Å, and hollows of different stacking aren't told apart. Wavenumbers are with the slab held still, so by the reduced mass the stretch of a bond to one of its atoms is too low, by up to about half where that atom is much the lighter. The layer is held still too, so the stretch of a heavy atom's bond to one of its light atoms can be several times too low. The layer's copies are spectators, and whatever the equation names is added to them. Every structure has that same count, which stay whole on the slab but are arranged anew, and its energy is taken against the layer alone, as its own search arranged it, which needn't be the lowest way. What is added can squeeze the spectators into the rest of a small cell, which can cost more than on a wide face at this coverage. Only a metal atom that is added, bare or in a complex, may bond to spectators, and not if one of its ligands is their like. Any other bond to one counts as another species, and so as another step. Whether such a layer would form, or last at a process's temperature, isn't tested here. Each reactant and product is at its lowest found, in a cell of its own with the whole layer. But Al(CH3)2Cl* was sought by landing the free molecule, so a lower form may lie behind a barrier. A path may pass through such a form, and the values still count from the given one.", "the_layer_alone_in_rev-vdW-DF2": {"copies_by_their_bonds": {"C to 1 Co (×3)": 2, "C to 1 Al and 1 Co; C to 1 Co (×2)": 1}}, "search": "The learned potential PET-MAD began 18 scans and 40 guesses with the bonds half made, tried tops in 112 further arrangements of the spectators, and refined the lowest. DFT tried 1 of its lowest paths, and a lower one may exist. Moves between sites, of the spectators too, are taken to be faster than the step.", "known_errors": ["Against 15 barriers of small molecules on Ru, Rh, Ir and NiAl, derived from measurements (three are those of functionals that match molecular beams, one of them RPBE), the mean absolute error was 0.41 eV (46% of the mean size) in rev-vdW-DF2, 0.50 (55%) in r²SCAN+rVV10, 0.35 (39%) in optB88-vdW and 0.16 (18%) in RPBE. On average rev-vdW-DF2 put the 7 from the gas 0.56 eV (77%) too low, the 5 splittings on the surface 0.29 eV (31%) too low and the 3 recombinations 0.28 eV (22%) too high. In rev-vdW-DF2, 29 differences between them of over 0.2 eV (0.87 on average) were 58% off, and 86% had the right sign. So rev-vdW-DF2 missed our pass mark (0.2 eV and 25%, with differences under 50% off and 85% right in sign). RPBE met it. Trends between faces are barely tested. No measured case had a halogen, a precursor or a large ligand, or was on Mo or a silicide.", "In all 26 whole reactions that were checked against tabulated enthalpies (of metal halides, carbonyls and RuO₄), all four methods put the way from the gaseous precursor to the film too far uphill, by a mean 1.6 to 1.9 eV a molecule (47% to 57% of the mean size). Their spread doesn't show this error, and how it's shared among the steps is unknown.", "That check is of clean faces. Among spectators only two values were checked, water's binding among O on Ru and CO's barrier to burning among O on Rh (with 0.44 of a layer, against the measured 0.5), and the mean absolute error was 0.18 eV (20% of the mean size) in rev-vdW-DF2, 0.33 (37%) in r²SCAN+rVV10, 0.18 (21%) in optB88-vdW and 0.27 (30%) in RPBE. These are too few for a pass.", "A lower arrangement may exist. A fragment that is no step's reactant has seldom had such a start.", "Of 161 random states and tops on covered faces, a search twice as long from another seed found one lower by over 0.1 eV for 29 (18%), by 1.12 eV at most, and only a higher one for 25. It found one for 1 of the 2 that had none.", "In 14 random cases with no spin in the narrower cells, VASP's r²SCAN+rVV10 gave the saddles' heights over their two ends within 0.008 eV of this program's on average (1.0% of their mean size), and 0.04 eV at worst."], "outcome": "The top is a saddle that was converged on DFT's forces, with a negative curvature along its mode. DFT relaxations from its two sides gave the structures before and after it. Those could stop at 0.05 eV/Å, so either may be a shelf and no true minimum.", "top_above_the_reactants_eV": {"covered": {"rev-vdW-DF2": 0.64, "r²SCAN+rVV10": 0.63, "optB88-vdW": 0.7, "RPBE": 0.67, "range": "0.07 eV, 11% of their mean size (0.07 eV without RPBE)"}, "clean": {"r²SCAN+rVV10": 0.09, "optB88-vdW": 0.26, "RPBE": 0.33}}, "top_above_the_free_molecule_eV": {"covered": {"rev-vdW-DF2": -0.83, "r²SCAN+rVV10": -1.2, "optB88-vdW": -0.76, "RPBE": 0.9, "range": "2.10 eV, 228% of their mean size (0.44 eV without RPBE)", "signs": "differ, but only by RPBE's"}, "clean": {"r²SCAN+rVV10": -1.63, "optB88-vdW": -1.28, "RPBE": -0.2}}, "rise_of_the_top_from_the_clean_face_eV": {"r²SCAN+rVV10": 0.43, "optB88-vdW": 0.52, "RPBE": 1.1, "signs": "agree"}, "entrance": "PET-MAD pressed the molecule through the layer onto the slab and lifted it off in several ways, and DFT relaxed only the highest point of the lowest one or two, with the height of its centre held and springs that keep its bonds from stretching far, which can raise it. A point whose layer then moved by over 0.8 Å is passed over, so the easiest way in may be lower. It lay 5.1 Å from the slab, and at -0.33 eV against the free molecule in rev-vdW-DF2. So no clear barrier over the gas was seen, but the potential may hide one further in. The layer moved by up to 0.5 Å in that relaxation, so a point further in may lie higher.", "rates": {"about": "By transition-state theory, at kT/h over the highest in free energy of the top and the two sides, with no tunnelling, diffusion or count of equivalent paths. Where two fragments meet, a constant is per site, and is to be multiplied by both coverages. The adsorbate's atoms vibrate harmonically on a rigid slab, with imaginary modes and those under 50 cm⁻¹ raised to that, which understates the entropy of what is loosely bound. They leave out the layer's own vibrations and the entropy of its arrangements. The products apart have no energy here, so no rise to them is counted.", "°C": [200, 300, 400], "forward": {"rev-vdW-DF2_zero_point_change_to_the_top_eV": 0.02, "rev-vdW-DF2_prefactor_over_the_top_at_300_°C_per_s": "1.3e+12", "log10_rate_constant_per_s": {"rev-vdW-DF2": [5.1, 6.3, 7.1], "r²SCAN+rVV10": [5.2, 6.4, 7.2], "optB88-vdW": [4.5, 5.8, 6.7], "RPBE": [4.7, 6.0, 6.9], "range": [0.7, 0.6, 0.5], "range_without_RPBE": [0.7, 0.6, 0.5]}}, "from_the_gas": {"about": "Of an ideal gas that is trapped at every collision, and then either leaves or takes this step, on 15 sites a nm². It assumes a free way to where the path begins, which may be a ready hole in the layer, so the real chance may be orders of magnitude lower.", "collisions_per_site_and_s_at_10_Pa": [8400.0, 7600.0, 7000.0], "log10_chance_per_collision_if_the_way_in_is_free": {"rev-vdW-DF2": [0.0, -0.4, -1.2], "r²SCAN+rVV10": [0.0, 0.0, 0.0], "optB88-vdW": [-0.1, -0.8, -1.6], "RPBE": [-17.3, -15.4, -14.1], "range": [17.3, 15.4, 14.1], "range_without_RPBE": [0.1, 0.8, 1.6]}}}, "in_rev-vdW-DF2": {"apart": {"Al(CH3)2Cl*": "Al to 1 Co; Cl to 1 Co", "CH3*": "C to 1 Al and 2 Co"}, "along_the_path": {"before": {"eV_against_the_top_on_the_structures_mesh": -0.21, "parting_Al1–C2_Å": 2.22, "bonded": "Al to 2 Al and 2 Co; C to 1 Co"}, "top": {"eV_against_the_top_on_the_structures_mesh": 0.0, "parting_Al1–C2_Å": 3.1, "bonded": "Al to 2 Al and 1 Co; C to 1 Co; Al to a spectator's C"}, "after": {"eV_against_the_top_on_the_structures_mesh": 0.0, "parting_Al1–C2_Å": 3.23, "bonded": "Al to 2 Al and 2 Co; C to 1 Co; Al to a spectator's C"}}, "at_the_top": {"bonds_to_the_slab_Å": {"Al1–Co(s)": [2.32], "Al1–Al(s)": [3.02, 3.17], "C2–Co(s)": [2.03]}, "own_bonds_Å": {"Al1–C6": 2.0, "Al1–Cl10": 2.23}, "bader_charge_e": 0.19, "bader_charges_e": {"Al1": 2.05, "C2": -0.26, "C6": -0.68, "Cl10": -0.8}, "work_function_eV": {"the_layer_alone": 4.0, "with_it": 4.58}, "wavenumbers_cm-1": "73 91 115 127 143 174 180 214 224 272 353 391 419 579 634 636 667 677 1170 1178 1394 1406 1419 1436 2903 2927 2964 2993 3022 3029", "to_the_nearest_spectators_Å": ["Al1–C(l) 2.49", "Cl10–H(l) 2.28", "Al1–H(l) 2.91"], "structure_Å": "Al1 0.00 0.00 2.06; C2 1.87 2.48 1.94; H3 2.10 1.46 2.30; H4 2.61 3.13 2.41; H5 0.90 2.72 2.40; C6 1.22 -0.72 3.47; H7 1.42 0.14 4.13; H8 0.71 -1.48 4.09; H9 2.19 -1.14 3.17; Cl10 -1.19 1.30 3.43; Al(s) -2.22 0.51 -0.14; Al(s) 0.99 -1.81 -0.16; Co(s) 0.18 0.46 -0.21; Co(s) 1.80 2.77 -0.07; C(l) -1.54 -1.96 2.08; H(l) -2.80 2.37 2.23; H(l) 1.02 -2.72 2.11"}}, "notes": ["In RPBE the reactant lies above the free molecule at this structure, so barriers and rates from that state mean little there."], "doubts": ["Some of these results are doubtful; see the notes after them."], "notes_on_the_results": {"doubts": ["In rev-vdW-DF2 1 of 5 starts of Al(CH3)2Cl* on the clean face didn't stay as they were. The lowest of those became Al(CH3)Cl* + CH3*, 0.42 eV below the given state, which may be short-lived.", "On PET-MAD 31 of 112 starts of Al(CH3)2Cl* on the clean face broke up, so it may split as it lands. Its state is only the lowest that stayed whole.", "On a rigid slab the saddle has no imaginary mode, so its lowest one is left out of the rates."]}, "run_times": ["a search for a fragment's layers with the learned potential PET-MAD (128 atoms): 2,204 s on 16 vCPUs (AMD EPYC).", "anneals by molecular dynamics, and relaxations with a learned potential, and not DFT (88 atoms): 140 s on one shared H100.", "relaxations with a learned potential, and not DFT (88 atoms): 2 s on one shared H100.", "rev-vdW-DF2 relaxation of a slab in our DFT code, 5 runs (88 atoms): 65 to 140 s each on 16 vCPUs (AMD EPYC).", "rev-vdW-DF2 single point on a slab in our DFT code, with a search for lower electronic states, 3 runs (88 to 98 atoms): 59 to 1,190 s each on 16 vCPUs (AMD EPYC, Intel Xeon).", "a search for a fragment's poses with the learned potential PET-MAD (74 atoms): 1,308 s on 16 vCPUs (AMD EPYC).", "a search for a step's saddles with the learned potential PET-MAD, 2 runs (74 to 98 atoms): 1,143 to 1,501 s each on 16 vCPUs (AMD EPYC).", "a search for a fragment's poses among spectators with the learned potential PET-MAD (98 atoms): 659 s on 16 vCPUs (AMD EPYC).", "rev-vdW-DF2 search for a saddle and its ends in our DFT code, with the learned potential PET-MAD choosing the steps (98 atoms): 325 s on 16 vCPUs (AMD EPYC).", "r²SCAN+rVV10 single point on a slab in our DFT code, with a search for lower electronic states, 2 runs (88 to 98 atoms): 106 to 133 s each on 16 vCPUs (AMD EPYC).", "optB88-vdW single point on a slab in our DFT code, with a search for lower electronic states, 2 runs (88 to 98 atoms): 36 to 56 s each on 16 vCPUs (AMD EPYC).", "RPBE single point on a slab in our DFT code, with a search for lower electronic states, 2 runs (88 to 98 atoms): 26 to 33 s each on 16 vCPUs (AMD EPYC).", "rev-vdW-DF2 force constants of an adsorbate by finite differences in our DFT code, 2 runs (98 atoms): 303 to 1,115 s each on 16 vCPUs (AMD EPYC, Intel Xeon)."]}